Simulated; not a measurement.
{"formula": "Cr8N", "space_group": "P4_2/mnm", "property": "magnetic moments under pressure", "method": {"name": "r²SCAN, from cells of slightly less and more volume with the shape and atoms relaxed, at 0 K", "program": "dft", "known_error": "In our tests of r²SCAN on three strongly magnetic metals, the net moment's fall with pressure was within 12% of the measured one in two of them, but three times too small in YFe₂, and in 29 crystals whose d ln m/d ln V was 1 or more, another meta-GGA found no magnetic order in half, and typically differed by a factor of two in the rest."}, "notes": ["r²SCAN can give V, Cr or Mn moments that are too large, or that the real metal lacks, and may then make it far too soft. In one test, on ten metals in which a third or more of the atoms were of those elements and had at least 1 μB, three bulk moduli were 24 to 43% below the measured ones, and the rest within 18%.", "The remaining notes are on the crystal's structure and ground state.", "r²SCAN can give a metal moments that are too large, or that the real one lacks, and can choose the wrong order.", "r²SCAN puts the magnetic metals Cr, Fe and Co too low in energy beside many of their compounds, so this crystal's energy above the hull may be too high."], "caution": "Some of these results are doubtful; see the notes after them.", "structure": {"cell": {"a": 8.621, "c": 2.947}, "sites": [["Cr", "4f", 0.1583, 0.1583, 0], ["Cr", "4f", 0.3903, 0.3903, 0], ["Cr", "8i", 0.1143, 0.6303, 0], ["N", "2a", 0, 0, 0]], "relaxed_in": "r²SCAN", "starting_structure": "a guess, made by putting other elements into another crystal's structure, and relaxing or resizing it with learned potentials"}, "values": {"log_moment_slope_with_log_volume": 1.99, "hydrostatic_bulk_modulus_GPa": 106}, "ground_state": {"method": "r²SCAN", "program": "dft", "energy_above_hull_meV_per_atom": 104, "magnetic_order": "antiferromagnetic"}, "notes_on_the_results": {"notes": ["With 2% less and more volume (steps of 0.02 in ln V), and the shape and atoms relaxed, in the same magnetic order, the pressure changes by +2.19 and −2.06 GPa, which is a bulk modulus of 106 GPa. Each 1% of volume changes a by 0.32% and c by 0.37%.", "The integral of the spin density's size, which is 2.33 μB per atom, changes by −4.11% when squeezed and by +3.86% when stretched, so d ln m/d ln V is 1.99.", "Its elastic constants didn't settle whether the structure is mechanically stable, and these results are for it with its symmetry kept."]}, "run_times": {"this_property": ["r²SCAN relaxation in a fixed cell, 7 runs (18 atoms, 384 k-points, spin-polarised): from 45 s (1 step) to 86 s (4 steps) on 16 vCPUs (AMD EPYC), summing to 8.3 min."]}}